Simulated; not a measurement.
{"pair": "Xe–Tl", "atomic_numbers": [54, 81], "series": ["Short-range repulsion between Xe and another atom", "Short-range repulsion between Tl and another atom"], "about": "The energy of two neutral atoms as they're pushed together, over that of the separate atoms in the same method. It sets how an ion scatters and slows in plasma etching, sputtering and implantation. Each value is that of the lowest electronic state found with the nuclei at rest. A real collision can be too fast to stay in that state, and can eject electrons, and in a solid the neighbours change the last few eV.", "method": "All-electron calculations in PySCF, spin-unrestricted, with scalar relativity (spin-free X2C), Gaussian nuclei, density fitting and no spin–orbit coupling. The basis is Dyall's uncontracted all-electron triple-zeta one, to which we added even-tempered diffuse functions, and d and f functions in its gaps. It has no counterpoise correction. Of the functionals, r²SCAN is the main one, and only ωB97M-V has a term for dispersion.", "search": "At each distance r²SCAN searched the spins and the numbers of filled σ, π, δ and φ orbitals, in the like double-zeta basis, with real orbitals and the symmetry C2v. It moved one electron at a time, tried the neighbouring distances' configurations and orbitals, and tried opposite spins on the two atoms. The other methods ranked up to twelve of its configurations within 2 eV of its lowest, in that basis. Its own lowest few and each of theirs were then run in the triple-zeta basis, where each method gives its lowest. They all start from r²SCAN's orbitals, so they can miss a state that it puts higher or lacks, as where Hartree–Fock would part the two spins further, or slide into another of the same symmetry. No solution's stability was tested, so one may be a saddle point, and too high. For each free atom, up to eight within 2 eV were run in every method. A d-block atom was also run from every high-spin filling of its s and d orbitals, and of their hybrids. Under about 100 eV, Hartree–Fock then made a like search of its own for the pair, and gives the lower of its two results. MP2 and CCSD(T) weren't run on that search's states.", "correlated_methods": "CCSD(T) is unrestricted MP2 in the triple-zeta basis, plus the difference between CCSD(T) and MP2 in the double-zeta one, without its highest empty orbitals. For the pair it's the lowest over the configurations that are lowest in r²SCAN, ωB97M-V or MP2. A run with an amplitude over 0.6 has broken down, and isn't counted, for the pair or for an atom. CCSD(T) also needs the same Hartree–Fock determinant in both bases. So under 100 eV it isn't given where a jump in the difference between their MP2 correlation energies suggests otherwise, as at about 0.2% of points. MP2 and CCSD(T) correlate the outer 21 of the 135 electrons, and are given only at distances where a gap still lies between those and the rest. In MP2 tests of four heavy pairs that freeze shallow shells, that raised the repulsion by up to 4% at 20 to 110 eV, and by up to 16% at a few eV.", "formulas": "ZBL, Kr–C and Molière aren't calculations of this pair. They're the general screened Coulomb formulas that simulators of sputtering and implantation use, with the last two on Firsov's screening length, as in SDTrimSP's manual (Mutzke et al., report IPP 2019-02).", "numerical_checks": "A sample of 89 pairs was searched again, about twice as widely. Atoms with open d shells are the hardest to search, and there is one such atom in 39 of those pairs, and two in 14. Of the sample's 1845 distances, the second search was over 0.05 eV lower at 5 (at worst by 0.08 eV, for Mg–La at 2.2 Å, or 4% of its energy of 2.11 eV), and the first at 4 (at worst by 0.12 eV, for Br–Zr at 2 Å, or 7.1% of its energy of -1.67 eV). At 24 test geometries of 12 pairs, a much finer grid, exact integrals on the same density, and dropping fewer nearly dependent functions each moved r²SCAN's repulsion by at most 0.004 eV, and at most 0.7%.", "lab_check": "This sort of pair hasn't been checked against measurements, which we have only for pairs of noble gases. Pairs of noble gases missed our check against 26 curves of 14 pairs, which were fitted to the scattering of fast beams between 1954 and 1974, and mostly come from one review (Leonas, Sov. Phys. Usp. 15, 266 (1973)). At the middles of those curves, from 0.4 to 78 eV, r²SCAN's closest approach is off by a mean 5.4% (the mark was 5%, the signed mean is +3.7% and the worst 13%), CCSD(T)'s by 5.4% and the ZBL formula's by 9.7%. In its changes between pairs, of a mean 0.61 Å, r²SCAN is off by 21% (the mark was a third), with the right sign in 219 of the 222 over 0.1 Å.", "doubts": ["All the methods lack spin–orbit coupling, which is strong in Tl. In rough tests of six pairs with W, Pt, Pb or Bi (smeared r²SCAN without spin, in the double-zeta basis), it raised the repulsion by 8 to 48% at 2 to 5 eV, and moved it by up to 5% near 35 eV, and by at most 0.6% over 200 eV. So the last few eV are probably too low, and the free atom's spin needn't be the real one's.", "Some of these results are doubtful; see the notes after them."], "free_atoms_in_r²SCAN": {"Xe": {"spin": 0, "highest_filled_level_eV": -8.59}, "Tl": {"spin": 1, "highest_filled_level_eV": -2.89}}, "energies_eV": [{"distance_Å": 0.4, "r²SCAN": 9229.4, "LDA": 9205.7, "PBE0": 9223.9, "ωB97M-V": 9229.1, "Hartree–Fock": 9242.8, "ZBL": 10220.7, "Kr–C": 8767.3, "Molière": 10703.1}, {"distance_Å": 0.45, "r²SCAN": 6486.4, "LDA": 6466.0, "PBE0": 6482.6, "ωB97M-V": 6487.0, "Hartree–Fock": 6501.2, "MP2": 6495.9, "CCSD(T)": 6497.2, "ZBL": 7183.7, "Kr–C": 6076.1, "Molière": 7701.6}, {"distance_Å": 0.5, "r²SCAN": 4718.9, "LDA": 4701.2, "PBE0": 4716.2, "ωB97M-V": 4720.1, "Hartree–Fock": 4735.3, "MP2": 4729.5, "CCSD(T)": 4731.0, "ZBL": 5165.6, "Kr–C": 4307.5, "Molière": 5624.2}, {"distance_Å": 0.6, "r²SCAN": 2653.1, "LDA": 2638.0, "PBE0": 2651.9, "ωB97M-V": 2655.7, "Hartree–Fock": 2674.5, "MP2": 2664.6, "CCSD(T)": 2667.8, "ZBL": 2815.8, "Kr–C": 2283.4, "Molière": 3095.6}, {"distance_Å": 0.7, "r²SCAN": 1547.4, "LDA": 1535.4, "PBE0": 1547.0, "ωB97M-V": 1550.0, "Hartree–Fock": 1565.3, "MP2": 1555.7, "CCSD(T)": 1558.9, "ZBL": 1618.4, "Kr–C": 1276.3, "Molière": 1755.4}, {"distance_Å": 0.8, "r²SCAN": 948.6, "LDA": 938.6, "PBE0": 948.1, "ωB97M-V": 950.6, "Hartree–Fock": 962.8, "MP2": 955.0, "CCSD(T)": 957.0, "ZBL": 967.9, "Kr–C": 740.4, "Molière": 1016.6}, {"distance_Å": 0.9, "r²SCAN": 599.7, "LDA": 591.4, "PBE0": 598.9, "ωB97M-V": 600.8, "Hartree–Fock": 611.7, "MP2": 604.5, "CCSD(T)": 606.3, "ZBL": 597.6, "Kr–C": 441.1, "Molière": 598.2}, {"distance_Å": 1.0, "r²SCAN": 382.6, "LDA": 376.3, "PBE0": 382.0, "ωB97M-V": 383.5, "Hartree–Fock": 391.2, "MP2": 386.5, "CCSD(T)": 387.5, "ZBL": 379.1, "Kr–C": 267.9, "Molière": 356.4}, {"distance_Å": 1.1, "r²SCAN": 247.5, "LDA": 242.7, "PBE0": 247.0, "ωB97M-V": 248.0, "Hartree–Fock": 253.5, "MP2": 250.1, "CCSD(T)": 250.8, "ZBL": 246.3, "Kr–C": 165.0, "Molière": 214.5}, {"distance_Å": 1.2, "r²SCAN": 163.2, "LDA": 159.4, "PBE0": 162.8, "ωB97M-V": 163.5, "Hartree–Fock": 167.5, "MP2": 164.8, "CCSD(T)": 165.4, "ZBL": 163.5, "Kr–C": 102.8, "Molière": 130.2}, {"distance_Å": 1.3, "r²SCAN": 109.8, "LDA": 106.8, "PBE0": 109.5, "ωB97M-V": 110.0, "Hartree–Fock": 113.1, "MP2": 110.8, "CCSD(T)": 111.3, "ZBL": 110.7, "Kr–C": 64.58, "Molière": 79.54}, {"distance_Å": 1.4, "r²SCAN": 75.2, "LDA": 72.7, "PBE0": 75.0, "ωB97M-V": 75.41, "Hartree–Fock": 77.99, "MP2": 75.82, "CCSD(T)": 76.31, "ZBL": 76.25, "Kr–C": 40.85, "Molière": 48.9}, {"distance_Å": 1.5, "r²SCAN": 52.29, "LDA": 50.17, "PBE0": 52.14, "ωB97M-V": 52.47, "Hartree–Fock": 54.69, "MP2": 52.68, "CCSD(T)": 53.14, "ZBL": 53.36, "Kr–C": 25.99, "Molière": 30.21}, {"distance_Å": 1.6, "r²SCAN": 36.77, "LDA": 34.95, "PBE0": 36.67, "ωB97M-V": 36.94, "Hartree–Fock": 38.91, "MP2": 37.05, "CCSD(T)": 37.48, "ZBL": 37.88, "Kr–C": 16.62, "Molière": 18.75}, {"distance_Å": 1.8, "r²SCAN": 18.63, "LDA": 17.26, "PBE0": 18.59, "ωB97M-V": 18.78, "Hartree–Fock": 20.35, "MP2": 18.81, "CCSD(T)": 19.16, "ZBL": 19.78, "Kr–C": 6.874, "Molière": 7.305}, {"distance_Å": 2.0, "r²SCAN": 9.616, "LDA": 8.574, "PBE0": 9.623, "ωB97M-V": 9.75, "Hartree–Fock": 11.01, "MP2": 9.767, "CCSD(T)": 10.03, "ZBL": 10.72, "Kr–C": 2.88, "Molière": 2.881}, {"distance_Å": 2.2, "r²SCAN": 4.989, "LDA": 4.189, "PBE0": 5.02, "ωB97M-V": 5.107, "Hartree–Fock": 6.108, "MP2": 5.114, "CCSD(T)": 5.321, "ZBL": 5.983, "Kr–C": 1.219, "Molière": 1.148}, {"distance_Å": 2.4, "r²SCAN": 2.555, "LDA": 1.939, "PBE0": 2.598, "ωB97M-V": 2.656, "Hartree–Fock": 3.45, "MP2": 2.652, "CCSD(T)": 2.814, "ZBL": 3.408, "Kr–C": 0.52, "Molière": 0.461}, {"distance_Å": 2.6, "r²SCAN": 1.261, "LDA": 0.788, "PBE0": 1.31, "ωB97M-V": 1.343, "Hartree–Fock": 1.968, "MP2": 1.328, "CCSD(T)": 1.458, "ZBL": 1.971, "Kr–C": 0.224, "Molière": 0.187}, {"distance_Å": 2.8, "r²SCAN": 0.579, "LDA": 0.218, "PBE0": 0.628, "ωB97M-V": 0.64, "Hartree–Fock": 1.126, "MP2": 0.619, "CCSD(T)": 0.722, "ZBL": 1.153, "Kr–C": 0.097, "Molière": 0.076}, {"distance_Å": 3.0, "r²SCAN": 0.228, "LDA": -0.044, "PBE0": 0.275, "ωB97M-V": 0.27, "Hartree–Fock": 0.644, "MP2": 0.248, "CCSD(T)": 0.328, "ZBL": 0.681, "Kr–C": 0.042, "Molière": 0.031}, {"distance_Å": 3.25, "r²SCAN": 0.032, "LDA": -0.157, "PBE0": 0.073, "ωB97M-V": 0.054, "Hartree–Fock": 0.318, "MP2": 0.035, "CCSD(T)": 0.092, "ZBL": 0.355, "Kr–C": 0.015, "Molière": 0.01}, {"distance_Å": 3.5, "r²SCAN": -0.037, "LDA": -0.165, "PBE0": -0.002, "ωB97M-V": -0.028, "Hartree–Fock": 0.155, "MP2": -0.044, "CCSD(T)": -0.004, "ZBL": 0.187, "Kr–C": 0.005, "Molière": 0.003}], "closest_approach": {"about": "The turning point of a head-on collision with that energy in the centre-of-mass frame, by interpolating each method's energies.", "values": [{"energy_eV": 1, "distance_Å": {"r²SCAN": 2.662, "LDA": 2.551, "PBE0": 2.675, "ωB97M-V": 2.682, "Hartree–Fock": 2.843, "MP2": 2.677, "CCSD(T)": 2.709, "ZBL": 2.854, "Kr–C": 2.246, "Molière": 2.23}, "formulas'_errors_in_%_of_r²SCAN's_distance": {"ZBL": 7.2, "Kr–C": -15.6, "Molière": -16.2}, "of_the_methods_but_Hartree–Fock": {"spread_in_%_of_r²SCAN's_distance": 5.9, "against_ZBL": "all stop the atoms closer together"}}, {"energy_eV": 3, "distance_Å": {"r²SCAN": 2.353, "LDA": 2.289, "PBE0": 2.357, "ωB97M-V": 2.363, "Hartree–Fock": 2.45, "MP2": 2.363, "CCSD(T)": 2.38, "ZBL": 2.446, "Kr–C": 1.991, "Molière": 1.991}, "formulas'_errors_in_%_of_r²SCAN's_distance": {"ZBL": 4.0, "Kr–C": -15.4, "Molière": -15.4}, "of_the_methods_but_Hartree–Fock": {"spread_in_%_of_r²SCAN's_distance": 3.9, "against_ZBL": "all stop the atoms closer together"}}, {"energy_eV": 10, "distance_Å": {"r²SCAN": 1.988, "LDA": 1.956, "PBE0": 1.988, "ωB97M-V": 1.992, "Hartree–Fock": 2.032, "MP2": 1.993, "CCSD(T)": 2.001, "ZBL": 2.024, "Kr–C": 1.715, "Molière": 1.733}, "formulas'_errors_in_%_of_r²SCAN's_distance": {"ZBL": 1.8, "Kr–C": -13.8, "Molière": -12.8}, "of_the_methods_but_Hartree–Fock": {"spread_in_%_of_r²SCAN's_distance": 2.3, "against_ZBL": "all stop the atoms closer together"}}, {"energy_eV": 30, "distance_Å": {"r²SCAN": 1.659, "LDA": 1.643, "PBE0": 1.658, "ωB97M-V": 1.66, "Hartree–Fock": 1.679, "MP2": 1.661, "CCSD(T)": 1.665, "ZBL": 1.67, "Kr–C": 1.468, "Molière": 1.501}, "formulas'_errors_in_%_of_r²SCAN's_distance": {"ZBL": 0.7, "Kr–C": -11.5, "Molière": -9.5}, "of_the_methods_but_Hartree–Fock": {"spread_in_%_of_r²SCAN's_distance": 1.4, "against_ZBL": "all stop the atoms closer together"}}, {"energy_eV": 100, "distance_Å": {"r²SCAN": 1.324, "LDA": 1.317, "PBE0": 1.324, "ωB97M-V": 1.325, "Hartree–Fock": 1.333, "MP2": 1.327, "CCSD(T)": 1.328, "ZBL": 1.327, "Kr–C": 1.206, "Molière": 1.253}, "formulas'_errors_in_%_of_r²SCAN's_distance": {"ZBL": 0.2, "Kr–C": -8.9, "Molière": -5.4}, "of_the_methods_but_Hartree–Fock": {"spread_in_%_of_r²SCAN's_distance": 0.8, "against_ZBL": "they disagree on the sign"}}, {"energy_eV": 300, "distance_Å": {"r²SCAN": 1.055, "LDA": 1.051, "PBE0": 1.055, "ωB97M-V": 1.056, "Hartree–Fock": 1.061, "MP2": 1.058, "CCSD(T)": 1.058, "ZBL": 1.054, "Kr–C": 0.977, "Molière": 1.034}, "formulas'_errors_in_%_of_r²SCAN's_distance": {"ZBL": -0.2, "Kr–C": -7.4, "Molière": -2.1}, "of_the_methods_but_Hartree–Fock": {"spread_in_%_of_r²SCAN's_distance": 0.7, "against_ZBL": "they disagree on the sign"}}, {"energy_eV": 1000, "distance_Å": {"r²SCAN": 0.789, "LDA": 0.787, "PBE0": 0.789, "ωB97M-V": 0.789, "Hartree–Fock": 0.792, "MP2": 0.79, "CCSD(T)": 0.791, "ZBL": 0.793, "Kr–C": 0.744, "Molière": 0.803}, "formulas'_errors_in_%_of_r²SCAN's_distance": {"ZBL": 0.6, "Kr–C": -5.7, "Molière": 1.8}, "of_the_methods_but_Hartree–Fock": {"spread_in_%_of_r²SCAN's_distance": 0.5, "against_ZBL": "all stop the atoms closer together"}}, {"energy_eV": 3000, "distance_Å": {"r²SCAN": 0.578, "LDA": 0.577, "PBE0": 0.578, "ωB97M-V": 0.578, "Hartree–Fock": 0.579, "MP2": 0.579, "CCSD(T)": 0.579, "ZBL": 0.589, "Kr–C": 0.556, "Molière": 0.605}, "formulas'_errors_in_%_of_r²SCAN's_distance": {"ZBL": 1.9, "Kr–C": -3.8, "Molière": 4.8}, "of_the_methods_but_Hartree–Fock": {"spread_in_%_of_r²SCAN's_distance": 0.3, "against_ZBL": "all stop the atoms closer together"}}]}, "momentum_transfer_cross_section": {"about": "The classical scattering integral of 1 − cos θ over the impact area, at that energy in the centre-of-mass frame, by our own quadrature. A calculated curve counts only where it's positive, so the pair's attraction is left out. The nuclear stopping is the energy that the moving atom loses to one at rest, integrated over the impact area, and so is that area times half its loss in a head-on collision. It's for the elements' mean masses, and leaves out electronic stopping.", "values": [{"energy_eV": 100, "area_Å²": {"r²SCAN": 6.31, "LDA": 6.23, "PBE0": 6.3, "ωB97M-V": 6.31, "Hartree–Fock": 6.39, "MP2": 6.32, "CCSD(T)": 6.34, "ZBL": 6.33, "Kr–C": 5.13, "Molière": 5.48}, "formulas'_errors_in_%_of_r²SCAN's_area": {"ZBL": 0.4, "Kr–C": -18.6, "Molière": -13.1}, "nuclear_stopping": {"Xe on Tl": {"energy_in_the_laboratory_eV": 164, "eV_Å²": {"r²SCAN": 493.0, "ZBL": 495.0}}, "Tl on Xe": {"energy_in_the_laboratory_eV": 256, "eV_Å²": {"r²SCAN": 768.0, "ZBL": 771.0}}}}, {"energy_eV": 300, "area_Å²": {"r²SCAN": 4.06, "LDA": 4.03, "PBE0": 4.06, "ωB97M-V": 4.06, "Hartree–Fock": 4.1, "MP2": 4.08, "CCSD(T)": 4.08, "ZBL": 4.05, "Kr–C": 3.45, "Molière": 3.81}, "formulas'_errors_in_%_of_r²SCAN's_area": {"ZBL": -0.2, "Kr–C": -15.1, "Molière": -6.2}, "nuclear_stopping": {"Xe on Tl": {"energy_in_the_laboratory_eV": 493, "eV_Å²": {"r²SCAN": 953.0, "ZBL": 951.0}}, "Tl on Xe": {"energy_in_the_laboratory_eV": 767, "eV_Å²": {"r²SCAN": 1480.0, "ZBL": 1480.0}}}}, {"energy_eV": 1000, "area_Å²": {"r²SCAN": 2.36, "LDA": 2.35, "PBE0": 2.36, "ωB97M-V": 2.36, "Hartree–Fock": 2.38, "MP2": 2.37, "CCSD(T)": 2.37, "ZBL": 2.36, "Kr–C": 2.07, "Molière": 2.38}, "formulas'_errors_in_%_of_r²SCAN's_area": {"ZBL": 0.0, "Kr–C": -12.4, "Molière": 0.7}, "nuclear_stopping": {"Xe on Tl": {"energy_in_the_laboratory_eV": 1642, "eV_Å²": {"r²SCAN": 1850.0, "ZBL": 1850.0}}, "Tl on Xe": {"energy_in_the_laboratory_eV": 2557, "eV_Å²": {"r²SCAN": 2870.0, "ZBL": 2870.0}}}}, {"energy_eV": 3000, "area_Å²": {"r²SCAN": 1.31, "LDA": 1.31, "PBE0": 1.31, "ωB97M-V": 1.31, "Hartree–Fock": 1.32, "MP2": 1.32, "CCSD(T)": 1.32, "ZBL": 1.35, "Kr–C": 1.19, "Molière": 1.41}, "formulas'_errors_in_%_of_r²SCAN's_area": {"ZBL": 2.6, "Kr–C": -9.0, "Molière": 7.6}, "nuclear_stopping": {"Xe on Tl": {"energy_in_the_laboratory_eV": 4927, "eV_Å²": {"r²SCAN": 3080.0, "ZBL": 3160.0}}, "Tl on Xe": {"energy_in_the_laboratory_eV": 7670, "eV_Å²": {"r²SCAN": 4790.0, "ZBL": 4910.0}}}}]}, "electronic_states": {"about": "In r²SCAN. The screening is the energy as a share of the bare nuclei's repulsion. The spin is the excess of electrons with one spin over those with the other, or 2S. Where S² is well over S(S + 1), the determinant mixes several spin states, and its spin needn't be the true ground state's. Other methods' spins are given where their lowest configuration's differs. A dipole is positive if the second atom's end is. The next configuration's energy is over the lowest's, and is given only where one that was run lies within 1 eV. It has to differ in its numbers of σ, π, δ or φ electrons, or of doubly filled orbitals.", "values": [{"distance_Å": 0.4, "screening": 0.0586, "electrons": "46 σ, 54 π, 27 δ, 8 φ", "spin": 3, "S²": 3.76, "highest_filled_level_eV": -4.12, "dipole_D": -1.8, "next_configuration_eV": 0.52, "starts_tried": 14}, {"distance_Å": 0.45, "screening": 0.0463, "electrons": "46 σ, 53 π, 28 δ, 8 φ", "spin": 1, "S²": 0.75, "highest_filled_level_eV": -4.5, "dipole_D": 0.32, "spin_in_other_methods": {"Hartree–Fock": 3}, "next_configuration_eV": 0.19, "starts_tried": 19}, {"distance_Å": 0.5, "screening": 0.0375, "electrons": "46 σ, 53 π, 28 δ, 8 φ", "spin": 1, "S²": 0.75, "highest_filled_level_eV": -4.28, "dipole_D": 0.21, "starts_tried": 18}, {"distance_Å": 0.6, "screening": 0.0253, "electrons": "46 σ, 55 π, 26 δ, 8 φ", "spin": 3, "S²": 3.76, "highest_filled_level_eV": -4.24, "dipole_D": -1.75, "spin_in_other_methods": {"MP2": 1}, "next_configuration_eV": 0.44, "starts_tried": 27}, {"distance_Å": 0.7, "screening": 0.0172, "electrons": "46 σ, 56 π, 28 δ, 5 φ", "spin": 1, "S²": 0.75, "highest_filled_level_eV": -2.47, "dipole_D": -0.6, "spin_in_other_methods": {"Hartree–Fock": 5}, "next_configuration_eV": 0.27, "starts_tried": 32}, {"distance_Å": 0.8, "screening": 0.012, "electrons": "47 σ, 58 π, 26 δ, 4 φ", "spin": 5, "S²": 8.76, "highest_filled_level_eV": -3.32, "dipole_D": 1.73, "spin_in_other_methods": {"LDA": 3, "MP2": 3, "CCSD(T)": 3}, "next_configuration_eV": 0.03, "starts_tried": 27}, {"distance_Å": 0.9, "screening": 0.00857, "electrons": "51 σ, 56 π, 24 δ, 4 φ", "spin": 1, "S²": 0.76, "highest_filled_level_eV": -2.42, "dipole_D": -1.21, "next_configuration_eV": 0.2, "starts_tried": 22}, {"distance_Å": 1.0, "screening": 0.00607, "electrons": "50 σ, 57 π, 24 δ, 4 φ", "spin": 1, "S²": 0.77, "highest_filled_level_eV": -2.08, "dipole_D": -1.42, "next_configuration_eV": 0.28, "starts_tried": 18}, {"distance_Å": 1.1, "screening": 0.00432, "electrons": "50 σ, 57 π, 24 δ, 4 φ", "spin": 1, "S²": 0.77, "highest_filled_level_eV": -2.22, "dipole_D": -2.84, "next_configuration_eV": 0.75, "starts_tried": 14}, {"distance_Å": 1.2, "screening": 0.00311, "electrons": "50 σ, 57 π, 24 δ, 4 φ", "spin": 1, "S²": 0.76, "highest_filled_level_eV": -2.38, "dipole_D": -3.44, "starts_tried": 13}, {"distance_Å": 1.3, "screening": 0.00227, "electrons": "50 σ, 57 π, 24 δ, 4 φ", "spin": 1, "S²": 0.76, "highest_filled_level_eV": -2.51, "dipole_D": -3.73, "starts_tried": 12}, {"distance_Å": 1.4, "screening": 0.00167, "electrons": "50 σ, 57 π, 24 δ, 4 φ", "spin": 1, "S²": 0.76, "highest_filled_level_eV": -2.6, "dipole_D": -3.92, "starts_tried": 12}, {"distance_Å": 1.5, "screening": 0.00125, "electrons": "50 σ, 57 π, 24 δ, 4 φ", "spin": 1, "S²": 0.76, "highest_filled_level_eV": -2.65, "dipole_D": -4.08, "starts_tried": 12}, {"distance_Å": 1.6, "screening": 0.000934, "electrons": "50 σ, 57 π, 24 δ, 4 φ", "spin": 1, "S²": 0.76, "highest_filled_level_eV": -2.66, "dipole_D": -4.19, "starts_tried": 12}, {"distance_Å": 1.8, "screening": 0.000532, "electrons": "50 σ, 57 π, 24 δ, 4 φ", "spin": 1, "S²": 0.76, "highest_filled_level_eV": -2.64, "dipole_D": -4.24, "starts_tried": 11}, {"distance_Å": 2.0, "screening": 0.000305, "electrons": "50 σ, 57 π, 24 δ, 4 φ", "spin": 1, "S²": 0.76, "highest_filled_level_eV": -2.61, "dipole_D": -4.03, "starts_tried": 9}, {"distance_Å": 2.2, "screening": 0.000174, "electrons": "50 σ, 57 π, 24 δ, 4 φ", "spin": 1, "S²": 0.76, "highest_filled_level_eV": -2.59, "dipole_D": -3.6, "starts_tried": 6}, {"distance_Å": 2.4, "screening": 9.74e-05, "electrons": "50 σ, 57 π, 24 δ, 4 φ", "spin": 1, "S²": 0.75, "highest_filled_level_eV": -2.6, "dipole_D": -3.06, "starts_tried": 6}, {"distance_Å": 2.6, "screening": 5.21e-05, "electrons": "50 σ, 57 π, 24 δ, 4 φ", "spin": 1, "S²": 0.75, "highest_filled_level_eV": -2.63, "dipole_D": -2.51, "starts_tried": 6}, {"distance_Å": 2.8, "screening": 2.57e-05, "electrons": "50 σ, 57 π, 24 δ, 4 φ", "spin": 1, "S²": 0.75, "highest_filled_level_eV": -2.67, "dipole_D": -1.99, "starts_tried": 6}, {"distance_Å": 3.0, "screening": 1.09e-05, "electrons": "50 σ, 57 π, 24 δ, 4 φ", "spin": 1, "S²": 0.75, "highest_filled_level_eV": -2.72, "dipole_D": -1.55, "next_configuration_eV": 0.95, "starts_tried": 6}, {"distance_Å": 3.25, "screening": 1.64e-06, "electrons": "50 σ, 57 π, 24 δ, 4 φ", "spin": 1, "S²": 0.75, "highest_filled_level_eV": -2.77, "dipole_D": -1.1, "next_configuration_eV": 0.64, "starts_tried": 6}, {"distance_Å": 3.5, "screening": -2.05e-06, "electrons": "50 σ, 57 π, 24 δ, 4 φ", "spin": 1, "S²": 0.75, "highest_filled_level_eV": -2.81, "dipole_D": -0.77, "next_configuration_eV": 0.42, "starts_tried": 6}]}, "convergence_with_the_basis": [{"distance_Å": 0.6, "r²SCAN_eV": {"double_zeta": 2705.5, "triple_zeta": 2653.1, "quadruple_zeta": 2639.0}, "triple_over_quadruple_in_%": 0.5}, {"distance_Å": 1.1, "r²SCAN_eV": {"double_zeta": 251.9, "triple_zeta": 247.5, "quadruple_zeta": 246.4}, "triple_over_quadruple_in_%": 0.4}, {"distance_Å": 1.6, "r²SCAN_eV": {"double_zeta": 37.51, "triple_zeta": 36.77, "quadruple_zeta": 36.5}, "triple_over_quadruple_in_%": 0.8}, {"distance_Å": 2.4, "r²SCAN_eV": {"double_zeta": 2.586, "triple_zeta": 2.555, "quadruple_zeta": 2.527}, "triple_over_quadruple_in_%": 1.1}], "against_VASP": {"about": "How close VASP's PAW files can come. These are other runs than those above: r²SCAN without spin and with Fermi smearing of 0.3 eV, for the pair and its atoms, so that both codes treat spin and occupations alike. The values are free energies. VASP had its PBE-made files, a cubic box of 11 Å and the stated cutoff. Its error is against PySCF with all electrons, and includes those of its frozen cores, its overlapping spheres, its cutoff and its box, and that of PySCF's basis. The box's reached 3.5% in tests with Cs, at 3 eV. VASP's error is given as a percentage only where the all-electron repulsion is over 3 eV. A null is a run that didn't converge or finish, as VASP's may not where its spheres overlap far.", "values": [{"distance_Å": 1.1, "all_electrons_eV": 247.5, "VASP_eV": {"Xe and Tl at 400 eV": 120.3, "Xe and Tl_d at 400 eV": 271.0, "Xe_sv_GW and Tl_sv_GW at 900 eV": 267.8}, "error_in_%": {"Xe and Tl at 400 eV": -51.4, "Xe and Tl_d at 400 eV": 9.5, "Xe_sv_GW and Tl_sv_GW at 900 eV": 8.2}}, {"distance_Å": 1.2, "all_electrons_eV": 163.2, "VASP_eV": {"Xe and Tl at 400 eV": 97.54, "Xe and Tl_d at 400 eV": 190.5, "Xe_sv_GW and Tl_sv_GW at 900 eV": 174.6}, "error_in_%": {"Xe and Tl at 400 eV": -40.2, "Xe and Tl_d at 400 eV": 16.7, "Xe_sv_GW and Tl_sv_GW at 900 eV": 7.0}}, {"distance_Å": 1.3, "all_electrons_eV": 109.8, "VASP_eV": {"Xe and Tl at 400 eV": 78.73, "Xe and Tl_d at 400 eV": 132.4, "Xe_sv_GW and Tl_sv_GW at 900 eV": 116.6}, "error_in_%": {"Xe and Tl at 400 eV": -28.3, "Xe and Tl_d at 400 eV": 20.6, "Xe_sv_GW and Tl_sv_GW at 900 eV": 6.3}}, {"distance_Å": 1.4, "all_electrons_eV": 75.2, "VASP_eV": {"Xe and Tl at 400 eV": 63.13, "Xe and Tl_d at 400 eV": 91.33, "Xe_sv_GW and Tl_sv_GW at 900 eV": 79.1}, "error_in_%": {"Xe and Tl at 400 eV": -16.0, "Xe and Tl_d at 400 eV": 21.5, "Xe_sv_GW and Tl_sv_GW at 900 eV": 5.2}}, {"distance_Å": 1.5, "all_electrons_eV": 52.28, "VASP_eV": {"Xe and Tl at 400 eV": 50.12, "Xe and Tl_d at 400 eV": 62.77, "Xe_sv_GW and Tl_sv_GW at 900 eV": 54.13}, "error_in_%": {"Xe and Tl at 400 eV": -4.1, "Xe and Tl_d at 400 eV": 20.1, "Xe_sv_GW and Tl_sv_GW at 900 eV": 3.5}}, {"distance_Å": 1.6, "all_electrons_eV": 36.77, "VASP_eV": {"Xe and Tl at 400 eV": 39.24, "Xe and Tl_d at 400 eV": 43.16, "Xe_sv_GW and Tl_sv_GW at 900 eV": 37.47}, "error_in_%": {"Xe and Tl at 400 eV": 6.7, "Xe and Tl_d at 400 eV": 17.4, "Xe_sv_GW and Tl_sv_GW at 900 eV": 1.9}}, {"distance_Å": 1.8, "all_electrons_eV": 18.63, "VASP_eV": {"Xe and Tl at 400 eV": 22.78, "Xe and Tl_d at 400 eV": 20.78, "Xe_sv_GW and Tl_sv_GW at 900 eV": 18.67}, "error_in_%": {"Xe and Tl at 400 eV": 22.3, "Xe and Tl_d at 400 eV": 11.5, "Xe_sv_GW and Tl_sv_GW at 900 eV": 0.2}}, {"distance_Å": 2.0, "all_electrons_eV": 9.627, "VASP_eV": {"Xe and Tl at 400 eV": 12.31, "Xe and Tl_d at 400 eV": 10.39, "Xe_sv_GW and Tl_sv_GW at 900 eV": 9.606}, "error_in_%": {"Xe and Tl at 400 eV": 27.9, "Xe and Tl_d at 400 eV": 7.9, "Xe_sv_GW and Tl_sv_GW at 900 eV": -0.2}}, {"distance_Å": 2.2, "all_electrons_eV": 5.013, "VASP_eV": {"Xe and Tl at 400 eV": 6.341, "Xe and Tl_d at 400 eV": 5.322, "Xe_sv_GW and Tl_sv_GW at 900 eV": 4.997}, "error_in_%": {"Xe and Tl at 400 eV": 26.5, "Xe and Tl_d at 400 eV": 6.2, "Xe_sv_GW and Tl_sv_GW at 900 eV": -0.3}}, {"distance_Å": 2.4, "all_electrons_eV": 2.592, "VASP_eV": {"Xe and Tl at 400 eV": 3.157, "Xe and Tl_d at 400 eV": 2.733, "Xe_sv_GW and Tl_sv_GW at 900 eV": 2.584}}]}, "notes_on_the_results": {"doubts": ["At 0.8 Å a coupled-cluster amplitude is over 0.25, so one determinant describes the pair poorly, and MP2 and CCSD(T) are less sure there."]}, "run_times": ["a free atom's levels in PySCF, in r²SCAN and then Hartree–Fock, to choose its frozen core, 2 runs (1 atoms): 4 to 9 s each on 16 vCPUs (AMD EPYC).", "all-electron runs of a free atom in PySCF: a search of its configurations in r²SCAN, and then LDA, PBE0, ωB97M-V, Hartree–Fock, MP2 and CCSD(T), 2 runs (1 atoms): 23 to 54 s each on 16 vCPUs (AMD EPYC).", "all-electron runs of the pair at each distance in PySCF: a search of its configurations in r²SCAN, and then LDA, PBE0, ωB97M-V, Hartree–Fock, MP2 and CCSD(T) (2 atoms): 12,624 s on 32 vCPUs (AMD EPYC).", "a search of the pair's configurations, in all-electron Hartree–Fock in PySCF (2 atoms): 1,994 s on 32 vCPUs (AMD EPYC).", "all-electron r²SCAN single points without spin in PySCF, of the pair and its atoms (2 atoms): 269 s on 16 vCPUs (AMD EPYC)."]}